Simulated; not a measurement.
{"material": "amorphous SiO₂/largely crystalline HfO₂ with an oxide layer of 75% Ti and 25% Sr", "family": "dipole layers between amorphous silica and largely crystalline hafnia", "design": {"dopant": "Ti", "codopant": "Sr", "share": 25}, "added_cations_1e14_per_cm2": {"Sr": 1.81, "Ti": 5.44}, "method": "Learned potentials made this structure. NEP89 quenched the two films, and PET-MAD relaxed them, and then, with every mass set to 25 u, melted the middle of the stack at 5000 K, held it at 3200 K for 4.5 ps, cooled it to 1400 K in 9 ps and then to 100 K, and relaxed it. r²SCAN at 500 eV (PAW, Γ point, dipole correction) then relaxed it for up to 12 steps, towards 0.12 eV/Å. Atoms tagged 0 stayed where the potentials put them, and those tagged 2 moved as one body. The undoped stacks' and crystalline oxides' values were calculated beforehand in the DFT code, with the same PAW files. A threshold shift is the vacuum step of a blank, which is the same stack with a layer of HfO₂, less this stack's.", "check_against_measurements": "This method missed its check: for six elements, differences between mean shifts were 0.32 V off, where 0.25 was allowed and predicting no change gives 0.44. That supports a large change's direction, and not its size. The other quantities are unchecked. Measured with Sr alone, in other stacks: the most negative of five caps of unknown dose (Kirsch et al., Applied Physics Letters, 2008), whose shifts were 0.25 to 0.6 V in size (Sivasubramani et al., VLSI Symposium 2007). Measured with Ti alone, in other stacks: about +0.25 V for 1 nm of its oxide (Maeng et al., Applied Physics Letters 96, 082905, 2010).", "limits": "There is no silicon channel, gate metal or fixed charge, and the layer was put at the interface by hand. The potentials have no explicit long-range electrostatics. PET-MAD's energies favour large dipoles more than r²SCAN's do, so it probably exaggerates differences between layers. The slab's free faces can set its gap. The melt's height is fixed by an assumed volume for each oxide, which the added thickness mostly repeats.", "note": "This is one small glass. Its step scatters from glass to glass by 0.6 to 1.2 V, depending on the layer, so only the mean of many is a prediction. A state's shares are as the DFT code divides it among the atoms, and another division would give other shares.", "zero_of_the_shifts": "The blank only adds HfO₂ to HfO₂, which should shift nothing, yet its vacuum step lies 0.26 ± 0.05 V from that of the stack with no layer, for an unknown cause. So the zero of these shifts is unsure by about that much, and those from the blank were mostly more negative than the measured ones.", "threshold_shift_of_all_cells_V": {"mean": -0.443, "standard_error": 0.079, "cells": 128, "mean_from_the_stack_with_no_layer": -0.178}, "r2SCAN": {"vacuum_step_hafnia_less_silica_eV": -1.058, "slab_gap_eV": 3.072, "highest_filled_state_shares": {"O": 0.93, "Si": 0.0, "Hf": 0.02, "Ti": 0.04, "Sr": 0.0}, "lowest_empty_state_shares": {"O": 0.19, "Si": 0.0, "Hf": 0.03, "Ti": 0.78, "Sr": 0.0}, "threshold_shift_V": -0.764, "largest_force_left_eV_per_angstrom": 0.08, "dopants": {"Sr": {"effective_coordination_number": 5.92, "oxygen_bond_angstrom": 2.582, "share_of_its_oxygens_on_Si": 0.46, "share_of_its_oxygens_on_Hf": 0.62}, "Ti": {"effective_coordination_number": 5.12, "oxygen_bond_angstrom": 1.933, "share_of_its_oxygens_on_Si": 0.29, "share_of_its_oxygens_on_Hf": 0.58}}, "Si_O_Si_bridges": 45, "oxygens_on_one_Si": 7, "O_O_bonds": 0}, "structure_from_the_learned_potentials": {"cell_angstrom": [10.5, 10.5, 29.0], "elements": "O O Si O O O O O O Si Si Si Si O O Si O Si O O O Si Si O O Si O O Si O O O O Si O Si Si O O Si O O O O O O O O Si O O O Si O O O O Si Si Si Si O Si Si O O O O O Si O O Hf O O Hf O Hf Hf O O O Hf Hf O O Hf O Hf O Hf O O O Hf O Hf O O O O O Hf O O O O O O O O O O O O O O O O Hf O O Hf Hf O O O Hf O O Hf Hf O O O Hf O O Hf Hf O Hf Hf Hf Ti O O O O Ti O Ti O O Sr O O Ti O O O O Sr Ti Ti O", "tags": "1100100101001000111011101110101010011110011010010110010101100001001110102121212121212111222222121111122122221112111121111112112222112222122121221111111111111111111111", "positions_angstrom": [[3.202, 3.185, 12.175], [4.375, 8.401, 10.052], [0.344, 5.976, 6.346], [9.718, 9.804, 5.535], [3.732, 2.303, 9.837], [4.152, 6.838, 8.033], [7.251, 0.693, 5.419], [9.954, 5.22, 11.532], [0.529, 8.757, 7.654], [8.432, 10.119, 10.891], [0.458, 9.596, 9.026], [3.5, 6.407, 6.606], [4.306, 5.288, 11.925], [6.832, 5.11, 6.896], [0.654, 3.058, 8.078], [5.507, 4.121, 6.765], [7.106, 10.051, 9.924], [10.026, 9.023, 13.118], [8.205, 5.288, 9.42], [6.113, 8.684, 8.039], [1.287, 2.168, 10.659], [5.099, 3.163, 9.833], [8.941, 4.362, 10.591], [4.323, 5.068, 6.149], [0.708, 9.923, 12.464], [2.047, 9.703, 11.6], [4.198, 4.926, 13.506], [5.189, 3.599, 8.273], [0.359, 2.158, 9.371], [5.562, 2.706, 5.893], [5.075, 6.834, 12.157], [8.28, 10.356, 7.622], [8.452, 1.17, 11.359], [6.818, 10.139, 8.306], [4.544, 0.043, 5.503], [2.808, 2.04, 11.133], [6.409, 2.447, 14.792], [2.6, 6.681, 16.1], [9.614, 9.486, 9.963], [5.759, 1.071, 6.056], [3.595, 9.379, 7.653], [3.081, 6.092, 11.125], [6.2, 2.185, 10.548], [9.48, 6.137, 7.276], [7.076, 3.816, 15.321], [8.721, 3.647, 7.626], [3.735, 7.748, 5.644], [1.665, 9.242, 10.071], [0.486, 8.895, 6.019], [9.59, 3.005, 9.965], [8.754, 5.644, 13.952], [1.92, 6.02, 6.824], [4.563, 8.34, 8.457], [7.859, 3.798, 11.66], [1.916, 9.595, 5.575], [5.124, 4.474, 10.801], [0.292, 7.362, 5.45], [3.853, 7.538, 11.308], [7.328, 2.279, 11.731], [8.717, 0.44, 6.151], [3.476, 9.358, 6.025], [0.119, 4.393, 5.868], [10.071, 3.192, 6.862], [10.066, 5.925, 13.008], [9.642, 1.796, 6.149], [0.574, 0.648, 8.65], [2.968, 8.519, 12.239], [2.977, 0.523, 11.68], [6.917, 2.01, 13.294], [8.234, 5.179, 7.763], [8.581, 9.4, 12.38], [5.866, 0.78, 7.652], [6.532, 5.845, 22.054], [6.917, 6.595, 15.969], [4.783, 6.959, 21.763], [6.535, 6.738, 18.157], [6.53, 4.472, 23.526], [4.804, 4.124, 19.481], [1.284, 3.182, 23.154], [4.813, 2.621, 18.06], [3.034, 4.473, 23.525], [2.533, 9.693, 15.582], [8.283, 8.432, 23.15], [3.001, 1.628, 18.364], [1.286, 9.687, 21.568], [2.485, 4.127, 15.602], [8.316, 4.13, 19.454], [1.205, 5.687, 17.978], [3.032, 5.845, 22.052], [3.032, 9.722, 23.526], [10.033, 0.599, 22.05], [10.033, 4.475, 23.527], [3.033, 2.032, 23.581], [6.533, 7.282, 23.579], [1.184, 9.308, 19.468], [1.284, 4.436, 21.57], [3.173, 6.669, 18.034], [9.961, 5.59, 19.814], [4.86, 7.925, 17.76], [2.851, 1.624, 16.367], [3.131, 0.262, 19.926], [8.281, 4.437, 21.571], [8.283, 3.181, 23.154], [8.251, 5.37, 17.822], [10.033, 2.033, 23.578], [3.032, 7.281, 23.577], [4.783, 1.71, 21.764], [10.033, 7.284, 23.578], [6.586, 3.032, 19.722], [1.346, 0.193, 18.05], [8.286, 7.922, 17.896], [8.281, 9.686, 21.566], [4.742, 2.252, 14.602], [10.0, 0.268, 19.896], [6.564, 5.566, 19.874], [10.443, 3.941, 15.892], [8.282, 6.961, 21.763], [3.041, 5.584, 19.867], [8.309, 2.651, 17.94], [6.588, 1.581, 18.214], [10.042, 3.03, 19.742], [1.734, 2.269, 14.094], [9.989, 1.53, 18.256], [6.532, 0.596, 22.054], [8.272, 0.116, 17.917], [2.981, 3.112, 19.751], [10.032, 9.725, 23.52], [1.284, 8.432, 23.15], [4.782, 9.683, 21.569], [1.284, 1.713, 21.763], [8.274, 9.318, 19.469], [1.229, 4.254, 19.459], [4.784, 4.434, 21.568], [6.534, 2.031, 23.58], [6.533, 9.723, 23.525], [4.783, 8.429, 23.152], [2.917, 8.257, 19.346], [8.282, 1.712, 21.762], [3.032, 0.596, 22.054], [4.372, 0.336, 15.719], [1.282, 6.962, 21.762], [4.754, 9.352, 19.373], [10.032, 5.847, 22.054], [4.784, 3.18, 23.152], [1.157, 2.57, 15.8], [5.392, 9.384, 14.979], [10.011, 8.171, 19.689], [4.815, 5.423, 17.916], [6.458, 0.297, 19.829], [9.913, 6.822, 18.119], [6.504, 1.278, 15.975], [0.9, 9.766, 16.201], [0.646, 8.389, 17.502], [9.901, 6.438, 16.238], [7.725, 9.366, 15.726], [0.006, 1.045, 16.211], [10.242, 7.496, 12.7], [3.237, 3.319, 14.084], [10.064, 9.262, 14.74], [6.497, 8.256, 19.64], [1.229, 2.765, 17.955], [0.885, 5.576, 13.897], [4.634, 7.122, 14.755], [8.211, 5.343, 15.681], [1.107, 5.524, 15.722], [4.729, 0.128, 17.74]]}, "structure_after_r2SCAN": {"cell_angstrom": [10.5, 10.5, 29.0], "elements": "O O Si O O O O O O Si Si Si Si O O Si O Si O O O Si Si O O Si O O Si O O O O Si O Si Si O O Si O O O O O O O O Si O O O Si O O O O Si Si Si Si O Si Si O O O O O Si O O Hf O O Hf O Hf Hf O O O Hf Hf O O Hf O Hf O Hf O O O Hf O Hf O O O O O Hf O O O O O O O O O O O O O O O O Hf O O Hf Hf O O O Hf O O Hf Hf O O O Hf O O Hf Hf O Hf Hf Hf Ti O O O O Ti O Ti O O Sr O O Ti O O O O Sr Ti Ti O", "tags": "1100100101001000111011101110101010011110011010010110010101100001001110102121212121212111222222121111122122221112111121111112112222112222122121221111111111111111111111", "positions_angstrom": [[3.083, 3.359, 12.001], [4.358, 8.328, 10.051], [0.344, 5.976, 6.346], [9.718, 9.804, 5.535], [3.759, 2.181, 9.836], [4.152, 6.838, 8.033], [7.251, 0.693, 5.419], [9.986, 5.078, 11.288], [0.529, 8.757, 7.654], [8.411, 10.044, 10.838], [0.458, 9.596, 9.026], [3.5, 6.407, 6.606], [4.018, 5.024, 11.861], [6.832, 5.11, 6.896], [0.654, 3.058, 8.078], [5.507, 4.121, 6.765], [7.077, 10.012, 9.913], [9.995, 8.859, 12.903], [8.121, 5.234, 9.399], [6.113, 8.684, 8.039], [1.246, 2.172, 10.623], [5.103, 3.088, 9.789], [8.87, 4.24, 10.489], [4.323, 5.068, 6.149], [0.67, 9.856, 12.393], [2.055, 9.677, 11.576], [3.883, 4.885, 13.515], [5.189, 3.599, 8.273], [0.325, 2.132, 9.338], [5.562, 2.706, 5.893], [4.901, 6.604, 12.098], [8.28, 10.356, 7.622], [8.49, 1.074, 11.339], [6.818, 10.139, 8.306], [4.544, 0.043, 5.503], [2.761, 2.049, 11.092], [6.155, 2.339, 14.479], [2.244, 6.536, 15.741], [9.608, 9.432, 9.926], [5.759, 1.071, 6.056], [3.595, 9.379, 7.653], [2.928, 5.972, 10.983], [6.298, 2.117, 10.316], [9.48, 6.137, 7.276], [6.836, 3.714, 14.929], [8.721, 3.647, 7.626], [3.735, 7.748, 5.644], [1.694, 9.272, 10.035], [0.486, 8.895, 6.019], [9.475, 2.862, 9.866], [8.607, 5.656, 13.554], [1.92, 6.02, 6.824], [4.563, 8.34, 8.457], [7.854, 3.686, 11.62], [1.916, 9.595, 5.575], [5.081, 4.335, 10.824], [0.292, 7.362, 5.45], [3.773, 7.372, 11.224], [7.319, 2.17, 11.586], [8.717, 0.44, 6.151], [3.476, 9.358, 6.025], [0.119, 4.393, 5.868], [10.071, 3.192, 6.862], [9.996, 5.849, 12.711], [9.642, 1.796, 6.149], [0.574, 0.648, 8.65], [2.93, 8.43, 12.162], [2.915, 0.556, 11.749], [6.704, 1.81, 13.043], [8.234, 5.179, 7.763], [8.509, 9.26, 12.287], [5.866, 0.78, 7.652], [6.17, 5.589, 21.582], [6.638, 6.474, 15.537], [4.421, 6.703, 21.291], [6.194, 6.541, 17.683], [6.168, 4.216, 23.054], [4.452, 3.908, 19.001], [0.922, 2.926, 22.682], [4.462, 2.432, 17.568], [2.672, 4.216, 23.053], [2.384, 9.408, 15.217], [7.921, 8.176, 22.678], [2.652, 1.427, 17.86], [0.923, 9.431, 21.095], [2.108, 3.946, 15.524], [7.948, 3.913, 18.989], [0.844, 5.499, 17.594], [2.67, 5.589, 21.58], [2.67, 9.466, 23.054], [9.671, 0.343, 21.578], [9.671, 4.219, 23.055], [2.671, 1.776, 23.109], [6.171, 7.025, 23.107], [0.85, 9.1, 19.013], [0.922, 4.18, 21.098], [2.836, 6.472, 17.646], [9.585, 5.359, 19.376], [4.5, 7.736, 17.287], [2.482, 1.409, 15.827], [2.787, 0.062, 19.442], [7.919, 4.181, 21.099], [7.921, 2.925, 22.682], [7.942, 5.2, 17.381], [9.671, 1.777, 23.106], [2.67, 7.025, 23.105], [4.421, 1.454, 21.292], [9.671, 7.028, 23.106], [6.218, 2.805, 19.274], [1.03, 0.01, 17.603], [7.97, 7.727, 17.467], [7.919, 9.43, 21.094], [4.498, 2.186, 14.287], [9.657, 0.032, 19.417], [6.216, 5.334, 19.394], [10.014, 3.791, 15.456], [7.92, 6.705, 21.29], [2.699, 5.342, 19.415], [7.951, 2.455, 17.495], [6.236, 1.372, 17.786], [9.683, 2.802, 19.284], [1.402, 2.377, 13.669], [9.61, 1.317, 17.792], [6.17, 0.34, 21.582], [7.922, -0.085, 17.464], [2.622, 2.884, 19.259], [9.67, 9.469, 23.048], [0.922, 8.176, 22.678], [4.42, 9.427, 21.097], [0.922, 1.457, 21.291], [7.92, 9.106, 19.005], [0.872, 4.002, 19.0], [4.422, 4.178, 21.096], [6.172, 1.775, 23.108], [6.171, 9.466, 23.053], [4.421, 8.173, 22.68], [2.592, 8.046, 18.946], [7.92, 1.456, 21.29], [2.67, 0.34, 21.582], [4.111, 0.208, 15.27], [0.92, 6.705, 21.29], [4.406, 9.146, 18.908], [9.67, 5.591, 21.582], [4.422, 2.924, 22.68], [0.699, 2.425, 15.357], [5.196, 9.352, 14.48], [9.676, 7.941, 19.259], [4.476, 5.234, 17.456], [6.111, 0.055, 19.376], [9.542, 6.612, 17.767], [6.236, 1.154, 15.626], [0.742, 9.572, 15.852], [0.403, 8.198, 17.116], [9.603, 6.3, 15.862], [7.506, 9.245, 15.197], [-0.342, 0.854, 15.759], [10.272, 7.397, 12.333], [2.957, 3.306, 14.022], [9.94, 8.971, 14.517], [6.143, 8.031, 19.16], [0.853, 2.547, 17.483], [0.763, 5.441, 13.626], [4.26, 7.163, 14.486], [7.959, 5.251, 15.241], [0.78, 5.396, 15.453], [4.394, -0.057, 17.284]]}, "run_times": ["melt and quench of 2 cells with the learned potential PET-MAD, 64 runs (166 atoms): 2,059 to 6,243 s each on 4 vCPUs (AMD EPYC, Intel Xeon).", "r²SCAN relaxation, 128 runs (166 atoms): 95 to 902 s each on 16 vCPUs (AMD EPYC, Intel Xeon).", "HSE06 single point, 4 runs (166 atoms): 474 to 616 s each on 16 vCPUs (AMD EPYC)."]}